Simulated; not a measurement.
{"formula": "Ti2PdPt3", "space_group": "Cmmm", "property": "optical response and colour of a metal", "method": {"name": "r²SCAN", "program": "dft", "known_error": "In our tests on 21 metals, its reflectance near 633 nm missed the measured one by 4 percentage points in the median, but by 19 to 28 in copper, TiN and AuAl₂, and in an earlier test by 38 in VN."}, "notes": ["The spectrum is that of independent particles, without local fields or spin–orbit coupling. The free electrons' damping isn't calculated, but taken as 0.1 eV. The transitions between bands are smeared by 0.1 eV, and their lifetimes, which would smooth peaks and dips, are left out.", "A reflectance is a flat surface's at normal incidence, and the colour is that of its mirror reflection in daylight. They and ε are means over polarisations. The film is free-standing and has that mean ε, and the sunlight is AM1.5G. The sphere is far smaller than the wavelength, and a value for a range is a mean over photon energy. The dip is the lowest clear local minimum from 390 to 750 nm, and its place is only rough.", "These are the figures of the magnetic order that is given, and can change much with that order. The plasma energy and colour can be far off if the moments are false.", "The lowest plasmon is taken as the first energy at which ε₁ rises through zero with an ε₂ under 2, or under 5 if that zero is sharp. The strongest peak of energy loss can lie far higher. Over 8 eV ε₁ often grazes zero, so the plasmon can be many eV wide, and another zero could have counted. Its energy hasn't been tested against measurement.", "The remaining notes are on the crystal's structure and ground state.", "r²SCAN can give a metal moments that are too large, or that the real one lacks, and can choose the wrong order."], "structure": {"cell": {"a": 3.966, "b": 11.89, "c": 3.849}, "sites": [["Ti", "4i", 0, 0.338, 0], ["Pd", "2a", 0, 0, 0], ["Pt", "2c", 0.5, 0, 0.5], ["Pt", "4j", 0, 0.169, 0.5]], "relaxed_in": "r²SCAN", "starting_structure": "a calculated one from the Alexandria database"}, "values": {"unscreened_plasma_energy_of_free_electrons_eV": 3.55, "least_unscreened_plasma_energy_over_polarisations_eV": 3.02, "polarisation_of_plasmon_and_onset": "along c", "lowest_plasmon_eV": 11.34, "interband_onset_eV": null, "reflectance_percent": {"450 nm": 56, "550 nm": 57, "633 nm": 56, "650 nm": 57}, "permittivity_at_633_nm": {"ε1": 6.9, "ε2": 28}, "dip_in_reflectance": {"wavelength_nm": 460, "reflectance_percent": 55}, "interband_ε2": {"0.5 eV": 50, "0.75 eV": 34, "1 eV": 36, "1.25 eV": 43, "1.5 eV": 36, "2 eV": 28, "3 eV": 25, "5 eV": 8.5}, "colour_CIELAB": {"L*": 80, "a*": -1, "b*": 0, "C*": 1}, "sunlight_absorbed_by_an_opaque_piece_percent": 41, "daylight_through_a_10_nm_film_percent": 15, "width_of_hyperbolic_range_eV": 0.0, "absorption_of_a_small_sphere_in_water_um2_per_um3": {"400 to 700 nm": 9.1, "700 to 1350 nm": 3.4}, "mean_interband_ε2_from_800_to_2500_nm": 39}, "ground_state": {"method": "r²SCAN", "program": "dft", "energy_above_hull_meV_per_atom": 54, "magnetic_order": "ferromagnetic"}, "notes_on_the_results": {"notes": ["The free electrons' plasma energy is 3.55 eV (3.3 along a, 3.0 along b and 4.2 along c). The plasmon is given for light polarised along c, where the crystal conducts best. That polarisation's ε₁ first rises through zero at 0.75 eV, but with an ε₂ of 26 that is too damped to count as a plasmon. The lowest zero that is sharp, or has little loss, is the plasmon at 11.34 eV.", "Up to 8 eV, the mean ε₂ of the transitions between bands has a local peak of 43 at 1.3 eV. For light polarised along c, the ε₂ of the transitions between bands is already over 1 at 0.3 eV, the lowest energy that is looked at, so no onset is given. A clear window, in which it stays under 1 just above the plasmon, is looked for only where the plasmon lies under 5 eV.", "At 633 nm, depending on the polarisation, it reflects 58% along a, 59% along b and 52% along c, a contrast of 7 points.", "The absorption of a small sphere of it in water has no strong, clear peak between 0.5 and 5 eV, but rises to 59 μm² per μm³ by 5 eV. The sphere's plasmon needs ε₁ near −3.5 and a small ε₂.", "From 0.39 eV to 0.74 eV, ε₁ is negative for one polarisation and positive for another, and that is the widest of several such stretches. But to count as hyperbolic it has to be larger in size than ε₂ in both, and no such range is 0.05 eV wide. Within that stretch it comes nearest at 0.69 eV, where ε is 13 + 48i along a, 4.8 + 47i along b and −7.9 + 28i along c."]}, "run_times": {"this_property": ["r²SCAN single point with independent-particle optics (6 atoms, 1,080 k-points, 540-point k-mesh for the optics, 109 bands, k·p interpolation between the k-points, spin-polarised): 55 s on 16 vCPUs (AMD EPYC)."]}}